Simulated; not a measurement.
{"property": "hyperfine couplings of a paramagnetic defect, as ESR and ENDOR would see them", "host": "rock-salt MgO", "formula": "MgO", "defect": "Tc on a site of Mg", "symbol": "Tc_Mg", "charge": 2, "spin_S": "3/2", "method": "Every coupling is calculated by DFT, and not measured, in the plane-wave PAW program VASP 6.6.1 (a patched build), with the tensors as in Szász, Hornos, Marsman and Gali (Phys. Rev. B 88, 075202). Each is under its method's name: the screened hybrid HSE06; DD-PBE0, an unscreened hybrid with a share of 1/ε∞ = 0.333 of exact exchange (with ε∞ from r²SCAN in our DFT code); the meta-GGA r²SCAN; or the GGA PBEsol. With less exact exchange a trapped carrier tends to spread further. The cell has 160 sites, on r²SCAN's lattice from our DFT code, with the Γ point alone, a cutoff of 405 eV and the PAW files Mg_pv, O and Tc_sv_GW. The starting structure and the spin came from an earlier search over sites, shapes and spins, in r²SCAN and HSE06 in our DFT code. HSE06 relaxed it at that spin, aiming at forces under 0.05 eV/Å. Each method was then made self-consistent at that one structure and spin, from HSE06's orbitals. The contact term includes VASP's perturbative term for the core's polarisation at O and Tc, which VASP finds with a GGA's potential in every method. It leaves out the frozen core's polarisation at Mg. No zero-field splitting is given, since this method can't give one for spins on heavier atoms or on separate anions. The calculation is scalar-relativistic, with no spin–orbit coupling, and so has no g shift and no orbital term. It has no vibrations either. Nuclear spins, moments and abundances are from EasySpin's table, after Stone (IAEA INDC(NDS)-0658 and 0650).", "lab_check": "For transition-metal guests' own nuclei, the method missed its check against 28 measured couplings: HSE06's median error in a coupling's size was 39%, with 8 within 30%. DD-PBE0's was 39%, r²SCAN's 51% and PBEsol's 48%. Even the 16 d³ and d⁵ ions of V to Fe, which have little orbital moment, were all too small in size in HSE06, by 30 to 57%. The 5 d⁷ and d⁸ ions of Co, Ni and Cu, whose orbital term is left out, were all too large, by 15 to 216%. For nuclei other than transition-metal guests' own, the method passed its check against 73 measured couplings of 45 centres: HSE06's median error in a coupling's size was 7%, with 65 within 30%. DD-PBE0's was 7%, r²SCAN's 10% and PBEsol's 19%. HSE06's median error in 16 measured quadrupole couplings' sizes was 8%, and 58 of 71 centres had the point group of their source's model. Signs weren't checked, and many of the measured values were read from abstracts or from others' tables. Another 8 measured centres have no finished calculation.", "known_error": "In tests in HSE06 on a few centres, the largest coupling of the atom with the most spin changed by up to 7% in a cell twice as large (5 centres, in SiC, AlN, Si₃N₄ and HfO₂), by up to 3% with a higher cutoff and finer grids (9 centres), and by under 1% when relaxed further (10). In the first two of those tests, weaker couplings changed by up to 11% and 6%. All of those were at the Γ point. For five more centres in smaller cells of InGaZnO₄, In₂O₃ and ZnO, three of them at a mean-value point, the higher cutoff and finer grids changed none by over 4%. In narrower gaps the spin reaches further, and the errors are larger: for Se⁺ in Si, in PBEsol, 512 sites on a mesh changed the nearest Si's coupling by about 20%, and a weaker one by over a factor of two. Each PAW file was tested on a few small radicals or free ions, against all-electron X2C in PySCF in the same functional, with the coupling's operator by our own code. Each isotope below has VASP's error in a for the worst test with s-like spin, and for the worst with pure p or d spin, whose a comes from polarisation alone, where there was such a test. Those errors are percentages of the all-electron HSE06 value, and a positive one lies on the side away from zero. With p or d spin, much of r²SCAN's and PBEsol's difference from HSE06 in a is this error in the core's treatment, so b and the atoms' spins compare the functionals more fairly. The field gradients weren't tested in that way. Quadrupole couplings of B, Zn, Ga, Ge and In may be somewhat off. Searching 47 defects again, with three times the random moves, found a state that was over 0.1 eV lower at 5 of their 154 stable charges (3%), all in oxides.", "definitions": "Couplings are for H = S·A·I, with the state's whole spin S, and include the sign of the isotope's magnetic moment. The isotropic part a is the contact term. The axial part b is half of the dipolar principal value of largest size, so an axial tensor has a + 2b along its axis and a − b across it. At g = 2, 28.0 MHz splits a line by 1 mT. Vzz is the electric field gradient's principal value of largest size, and η is |Vxx − Vyy|/|Vzz|. In the methods other than HSE06, b and Vzz are from the principal values whose axes lie nearest to HSE06's. An atom's spin is the net spin, in electrons, of all the space that is nearer to it than to any other atom, so a vacancy's is shared among its neighbours. The parts by angular momentum are those within its PAW sphere, which misses much of a diffuse orbital and can take in some of a neighbour's. Places are in Å from the defect's middle. They and the axes are in the Cartesian frame of the primitive cell below. A small v is a vacancy.", "notes": ["Spin lies in the d shell of Tc. Except in high-spin d⁵ and octahedral d³, the missing orbital term can change its couplings by up to a factor of three, or even their sign."], "structure_in_HSE06": {"in_words": "One Tc lies on a 6-fold site of Mg, with 6 O at 2.02 Å.", "atoms_as_element_x_y_z_spin": ["Tc 0.00 0.00 0.00 2.38", "O 0.00 0.00 -2.02 0.10", "O 2.02 0.00 0.00 0.10", "O 0.00 -2.02 0.00 0.10", "O -2.02 0.00 0.00 0.10", "O 0.00 2.02 0.00 0.10", "O 0.00 0.00 2.02 0.10"]}, "spin_on_all_atoms_by_element": {"HSE06": {"Mg": 0.02, "O": 0.6, "Tc": 2.38}, "DD-PBE0": {"Mg": 0.01, "O": 0.57, "Tc": 2.42}, "r²SCAN": {"Mg": 0.03, "O": 0.66, "Tc": 2.31}, "PBEsol": {"Mg": 0.05, "O": 0.75, "Tc": 2.2}}, "isotopes": {"⁹⁹Tc": {"I": "9/2", "γ/2π_MHz/T": 9.629, "Q_barn": -0.129, "natural_abundance_percent": 0.0, "tests_on_radicals": {"with pure d spin": {"all_electron_a_in_HSE06_MHz": -621, "VASP's_error_percent": {"HSE06": 1, "r²SCAN": 2, "PBEsol": 0}}}}, "¹⁷O": {"I": "5/2", "γ/2π_MHz/T": -5.774, "Q_barn": -0.0256, "natural_abundance_percent": 0.038, "tests_on_radicals": {"with s-like spin": {"all_electron_a_in_HSE06_MHz": -275, "VASP's_error_percent": {"HSE06": 3, "r²SCAN": 15, "PBEsol": 6}}, "with pure p spin": {"all_electron_a_in_HSE06_MHz": -58.8, "VASP's_error_percent": {"HSE06": 5, "r²SCAN": 69, "PBEsol": 19}}, "VASP's_error_in_b_in_HSE06_percent": 2}}, "²⁵Mg": {"I": "5/2", "γ/2π_MHz/T": -2.608, "Q_barn": 0.199, "natural_abundance_percent": 10.0, "tests_on_radicals": {"with s-like spin": {"all_electron_a_in_HSE06_MHz": -177, "VASP's_error_percent": {"HSE06": 0, "r²SCAN": -6, "PBEsol": 0}}, "VASP's_error_in_b_in_HSE06_percent": 1}}}, "about_the_shells": "No symmetry was imposed on the runs. The approximate point group has those of the crystal's operations that keep the nearby atoms within 0.07 Å (0.2 Å in a flexible network, if its bonds match), and the main spins and their couplings within 15%, in HSE06 or on a mesh if one was run. Spins and tensors are averaged over it, since the supercell and its k-point often have less symmetry than the defect. Where they split like nuclei by more than that, the group found is too low. A shell is the nuclei of one element that lie about as far from the defect's middle and whose principal values match within about 5% of the largest, by symmetry or by chance. Its values are their mean, and its place, neighbours and axis are those of one of them. Only the defect's own atoms, those with the most spin and the most strongly coupled are given, and none that lies nearly as close to the defect's image in the next cell. The values are for one frozen structure, whose spin can be gathered on fewer atoms than ESR finds. A real centre that hops or tunnels between like distortions shows their average, and one on another of the host's sites may differ.", "approximate_point_group": "Oh", "shells": [{"nucleus": "⁹⁹Tc", "count": 1, "role": "the defect's own and the one with the most spin in HSE06", "place_Å": "0.00 0.00 0.00", "neighbours": "6 O at 2.02 Å", "spin_on_each_atom": {"HSE06": 2.376, "DD-PBE0": 2.416, "r²SCAN": 2.313, "PBEsol": 2.196}, "spin_in_its_sphere_in_HSE06": {"s": 0.01, "p": 0.007, "d": 2.265, "f": 0.002}, "isotropic_a_MHz": {"HSE06": -340, "DD-PBE0": -381, "r²SCAN": -336, "PBEsol": -233}, "core's_part_of_a_in_HSE06_MHz": -78.0, "axial_b_MHz": {"HSE06": 0.0, "DD-PBE0": 0.0, "r²SCAN": 0.0, "PBEsol": 0.0}, "principal_values_in_HSE06_MHz": [-340, -340, -340], "quadrupole_coupling_eQVzz/h_MHz": {"HSE06": 0.0, "DD-PBE0": 0.0, "r²SCAN": 0.0, "PBEsol": 0.0}}, {"nucleus": "¹⁷O", "count": 6, "place_Å": "0.00 0.00 -2.02", "from_the_nearest_atom_with_the_most_spin_Å": 2.02, "neighbours": "1 Tc at 2.02 Å and 5 Mg at 2.15 to 2.24 Å", "spin_on_each_atom": {"HSE06": 0.097, "DD-PBE0": 0.092, "r²SCAN": 0.105, "PBEsol": 0.117}, "spin_in_its_sphere_in_HSE06": {"s": 0.001, "p": 0.056}, "isotropic_a_MHz": {"HSE06": -1.65, "DD-PBE0": -1.89, "r²SCAN": -4.59, "PBEsol": -0.43}, "core's_part_of_a_in_HSE06_MHz": 3.38, "axial_b_MHz": {"HSE06": 3.08, "DD-PBE0": 3.04, "r²SCAN": 2.92, "PBEsol": 3.14}, "principal_values_in_HSE06_MHz": [-4.73, -4.73, 4.52], "axis_of_b_in_HSE06": "0.00 0.00 1.00", "quadrupole_coupling_eQVzz/h_MHz": {"HSE06": -3.0, "DD-PBE0": -3.05, "r²SCAN": -2.9, "PBEsol": -2.7}, "η_in_HSE06": 0.0}, {"nucleus": "²⁵Mg", "count": 12, "place_Å": "-2.15 0.00 -2.15", "from_the_nearest_atom_with_the_most_spin_Å": 3.04, "neighbours": "6 O at 2.05 to 2.15 Å", "spin_on_each_atom": {"HSE06": 0.002, "DD-PBE0": 0.001, "r²SCAN": 0.002, "PBEsol": 0.004}, "spin_in_its_sphere_in_HSE06": {"s": 0.001}, "isotropic_a_MHz": {"HSE06": -0.55, "DD-PBE0": -0.49, "r²SCAN": -0.62, "PBEsol": -0.83}, "axial_b_MHz": {"HSE06": -0.17, "DD-PBE0": -0.17, "r²SCAN": -0.16, "PBEsol": -0.17}, "principal_values_in_HSE06_MHz": [-0.89, -0.39, -0.38], "axis_of_b_in_HSE06": "0.71 0.00 0.71", "quadrupole_coupling_eQVzz/h_MHz": {"HSE06": -2.13, "DD-PBE0": -2.13, "r²SCAN": -2.17, "PBEsol": -2.07}, "η_in_HSE06": 0.28}], "agreement_between_methods": {"about": "Each is against HSE06. The overlap is 1 − Σ|s − s′|/Σ(|s| + |s′|) over all atoms, and is 1 where their spins are the same. The counts and the mean are over the shells above that have a principal value of 5 MHz or more in HSE06, and the mean is of the changes' sizes, in the principal value whose axis lies nearest to that of HSE06's largest.", "DD-PBE0": {"overlap_of_the_atoms'_spins": 0.99, "shells_with_the_same_sign_of_a": "1 of 1", "mean_change_in_the_largest_principal_value_percent": 12}, "r²SCAN": {"overlap_of_the_atoms'_spins": 0.98, "shells_with_the_same_sign_of_a": "1 of 1", "mean_change_in_the_largest_principal_value_percent": 1}, "PBEsol": {"overlap_of_the_atoms'_spins": 0.94, "shells_with_the_same_sign_of_a": "1 of 1", "mean_change_in_the_largest_principal_value_percent": 31}}, "host_crystal": {"space_group": "Fm-3m", "primitive_cell_Å": ["2.1019 -2.1019 0.0000", "-2.1019 0.0000 -2.1019", "2.1019 2.1019 0.0000"], "supercell_matrix": [[1, 4, 5], [-1, -2, 3], [3, -2, -1]], "nearest_image_Å": 12.6}, "run_times": ["a rough start in PBEsol or PBEsol+U, an HSE06 relaxation, and the couplings in HSE06 and then in the three other methods, in VASP (160 atoms): 3,948 s on 16 vCPUs (Intel Xeon)."]}